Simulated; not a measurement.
{"formula": "Ca2Pd3Ag", "space_group": "P6_3/mmc", "property": "plasma frequency and Fermi velocity", "method": {"name": "r²SCAN", "program": "The DFT code and BoltzTraP2 26.3.1", "known_error": "In our tests on 28 metals, its plasma frequencies missed the measured ones by 13% in the median and were mostly too high, most of all in the magnets Fe and FeSn, at 1.7 and 2.6 times the measured."}, "notes": ["BoltzTraP2 interpolated the bands from 8976 irreducible k-points. The sums over the Fermi surface are at 300 K, without spin–orbit coupling. The plasma frequency is Drude's, unscreened. All electrons are taken to have one mean free path λ, which isn't calculated. Correlations that make electrons heavier are left out."], "structure": {"cell": {"a": 5.527, "c": 8.833}, "sites": [["Ca", "4f", "1/3", "2/3", 0.0657], ["Pd", "6h", 0.8303, 0.6606, 0.25], ["Ag", "2a", 0, 0, 0]], "relaxed_in": "r²SCAN", "starting_structure": "a calculated one from the Alexandria database"}, "values": {"plasma_frequency_eV": 3.58, "rms_fermi_velocity_1e5_m_per_s": 4.92, "resistivity_times_mean_free_path_1e-16_ohm_m2": 20.3, "lowest_plasma_frequency_eV": 3.54, "highest_plasma_frequency_eV": 3.66, "resistivity_times_mean_free_path_along_best_axis_1e-16_ohm_m2": 18.3, "resistivity_times_mean_free_path_along_worst_axis_1e-16_ohm_m2": 21.4}, "ground_state": {"method": "r²SCAN", "program": "dft", "energy_above_hull_meV_per_atom": 11, "magnetic_order": "none"}, "notes_on_the_results": {"notes": ["The plasma frequency is 3.54 eV in the ab plane and 3.66 along c, with a root mean square of 3.58. On their own k-mesh, these sums have 0.39 states per eV and atom at the Fermi level.", "The resistivity times λ is 21.4 × 10⁻¹⁶ Ω m² in the ab plane and 18.3 along c, with a harmonic mean of 20.3.", "The remaining notes are on the crystal's structure and ground state.", "The crystal lies 11 meV per atom above another structure of this formula, one built by analogy with a form of Ca₂Pd₃Cu, in space group R-3m."]}, "run_times": {"this_property": ["r²SCAN single point with band energies (12 atoms, 245 k-points, bands at 48 k-points): 37 s on 4 vCPUs (Intel Xeon).", "r²SCAN single point with band energies, 26 runs (12 atoms, 245 k-points): from 9 s (bands at 198 k-points) to 69 s (bands at 320 k-points) on 16 vCPUs, summing to 14 min.", "BoltzTraP2, band interpolation and Boltzmann transport, 5 runs (12 atoms, 7 bands): from 6 s (48 irreducible k-points) to 17 s (1,188 irreducible k-points) on 4 vCPUs (AMD EPYC), summing to 46 s.", "BoltzTraP2, band interpolation and Boltzmann transport, 2 runs (12 atoms, 7 bands): 61 s (3,328 irreducible k-points) and 9.2 min (8,976 irreducible k-points) on 32 vCPUs (Intel Xeon).", "Together these used 9.4 vCPU-hours."]}}